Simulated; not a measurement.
{"formula": "Zr2PtCu", "space_group": "Amm2", "property": "relaxed structure and formation energy", "method": {"name": "r²SCAN", "program": "dft", "known_error": "On alloys and other crystals with few anions or none in our tests, it missed measured formation enthalpies by 0.05 eV per atom and volumes by 1.5% on average. Its competing phases and elements may have used any of our builds. Put on one zero, their energies agreed within 0.13 meV per atom in nine of ten, but about one magnetic run in fifty ended in another state."}, "notes": ["A learned potential took the relaxation's first steps, and DFT finished it. No distortion of lower symmetry was looked for, except any that an order of spins or orbitals brings, so the crystal may be unstable against one.", "In our tests the cohesive energies of 22 transition metals missed by 0.4 eV per atom on average, and a compound carries its elements' errors in proportion.", "The states at the Fermi level are averaged over about 0.1 eV.", "A label such as Zr1 counts that element's sites, in the structure's order.", "The formation energy is relative to ω-Zr (lower in r²SCAN than its usual form), fcc Pt and fcc Cu."], "caution": "Some of these results are doubtful; see the notes after them.", "structure": {"cell": {"a": 4.216, "b": 3.417, "c": 10.241}, "sites": [["Zr", "2a", 0, 0, 0], ["Zr", "2b", 0.5, 0, 0.2843], ["Pt", "2a", 0, 0, 0.7228], ["Cu", "2b", 0.5, 0, 0.5575]], "relaxed_in": "r²SCAN", "before_relaxation": {"source": "a calculated one from the Alexandria database", "space_group": "Amm2", "cell": {"a": 4.283, "b": 3.405, "c": 10.284}, "sites": [["Zr", "2a", 0, 0, 0], ["Zr", "2b", 0.5, 0, 0.2882], ["Pt", "2a", 0, 0, 0.7232], ["Cu", "2b", 0.5, 0, 0.5606]]}}, "values": {"formation_energy_eV_per_atom": -0.666, "energy_above_hull_meV_per_atom": 20, "cohesive_energy_eV_per_atom": 5.9, "band_gap_eV": 0.0, "states_at_fermi_level_per_eV_per_atom": 0.68, "unenhanced_sommerfeld_coefficient_mJ_per_K2_per_mol_of_atoms": 1.6, "density_g_per_cm3": 9.93, "volume_Å3_per_atom": 18.44, "magnetic_order": "antiferromagnetic", "kind_of_order_is_decided_in_this_method": true, "net_moment_μB_per_formula_unit": 0.0, "formation_energy_with_spin_orbit_eV_per_atom": -0.668, "band_gap_with_spin_orbit_eV": 0.0, "states_at_fermi_level_with_spin_orbit_per_eV_per_atom": 0.68, "dimensions_of_bonding": 3, "is_polar": true, "nearest_neighbours_Å": {"Pt–Cu": 2.7, "Zr–Cu": 2.78, "Zr–Pt": 2.79}, "neighbours": {"Zr1": "4 Cu at 2.78 Å, 3 Pt (1 at 2.84 and 2 at 2.85 Å) and 8 Zr (2 at 3.42, 4 at 3.50 and 2 at 3.59 Å)", "Zr2": "4 Pt at 2.79 Å, 3 Cu (1 at 2.80 and 2 at 2.88 Å) and 8 Zr (2 at 3.42, 4 at 3.50 and 2 at 3.59 Å)", "Pt": "2 Cu at 2.70 Å and 7 Zr (4 at 2.79, 1 at 2.84 and 2 at 2.85 Å)", "Cu": "2 Pt at 2.70 Å and 7 Zr (4 at 2.78, 1 at 2.80 and 2 at 2.88 Å)"}, "shortest_distances_of_other_pairs_Å": {"Pt–Pt": 3.42, "Cu–Cu": 3.42}, "lowest_mixture_of_other_formulas": [{"formula": "ZrPt", "space_group": "Cmcm", "share_of_atoms": 0.435, "formation_energy_eV_per_atom": -1.207, "structure_is_from": "the Materials Project"}, {"formula": "Zr7Cu10", "space_group": "Cmce", "share_of_atoms": 0.37, "formation_energy_eV_per_atom": -0.183, "structure_is_from": "the Materials Project"}, {"formula": "Zr4PtCu", "space_group": "I422", "share_of_atoms": 0.196, "formation_energy_eV_per_atom": -0.479, "structure_is_from": "Alexandria"}], "energy_above_that_mixture_meV_per_atom": 20}, "notes_on_the_results": {"notes": ["The values with spin–orbit coupling rest on a further run, with no atom moved and the spins started along c. All the others leave it out. The coupling's change in the states at the Fermi level is only rough, above all near a band's edge, since its tetrahedra aren't corrected for the bands' curvature.", "The hull is built from a list of measured and predicted phases of these elements, in the same method. Most of those were relaxed by a learned potential and then loosely by DFT, which in a few left the potential's cell as it was. Unlike the crystal, the competing phases and elements weren't searched for opposed orders of spins that no one atom holds, which could lower some of them.", "Another structure of this formula, one from Alexandria in space group P2_1/m, lies 20 meV per atom below the crystal. That structure has a formation energy of −0.686 eV per atom and 18.4 Å³ per atom, and is listed with 8 atoms in its primitive cell. On its own mesh of k-points, that structure's gap is zero in r²SCAN.", "Each spin is spread over several atoms or lies between them. The spin density's absolute value adds up to 0.38 μB per formula unit, and the moments within atomic spheres, without their signs, to 0.18. The state that counts as parallel spins has a net moment of 0.29 μB per formula unit. DFT often gives a metal weak moments that the real one lacks, so this one's may not be real."]}, "run_times": {"relaxation_and_ground_state": ["The learned potential PET-MAD, first guess at the structure, which DFT may not use (4 atoms): 15 s on 4 vCPUs (AMD EPYC).", "r²SCAN single point, 11 runs: from 5 s (4 atoms, 420 k-points, light settings) to 64 s (8 atoms, 320 k-points, spin-polarised, light settings) on 4 vCPUs, summing to 4.7 min.", "r²SCAN single point, 2 runs (8 atoms, 270 k-points, spin-polarised, light settings): 16 to 54 s each on 16 vCPUs (Intel Xeon).", "r²SCAN relaxation, 3 runs (4 atoms): from 18 s (540 k-points, spin-polarised, 6 steps) to 45 s (3,000 k-points, spin-polarised, 5 steps) on 16 vCPUs, summing to 93 s.", "r²SCAN single point, 10 runs (spin-polarised): from 13 s (4 atoms, 200 k-points, light settings) to 8.4 min (8 atoms, 1,500 k-points) on 4 vCPUs (Intel Xeon), summing to 19 min.", "r²SCAN single point, 2 runs (8 atoms, 3,528 k-points, spin-polarised): 3.4 to 5.1 min each on 16 vCPUs (Intel Xeon).", "r²SCAN single point with band energies (8 atoms, 1,500 k-points, bands at 282 k-points, spin-polarised): 7.3 min on 4 vCPUs (Intel Xeon).", "r²SCAN single point with density of states (8 atoms, 120 k-points, 960-point k-mesh for the density of states, spin-polarised): 2.0 min on 4 vCPUs (Intel Xeon).", "r²SCAN+SOC single point with density of states (8 atoms, 120 k-points, 960-point k-mesh for the density of states): 13 min on 4 vCPUs (Intel Xeon).", "Together these used 6.1 vCPU-hours."]}}